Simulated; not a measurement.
{"formula": "BaO", "space_group": "Fm-3m", "property": "point defect", "of": {"defect": "F on O's site"}, "method": {"name": "DD-RSH-CAM supercell at one k-point, with the atoms held where r²SCAN left them after a search in PBEsol, and corrected for its size", "program": "VASP 6.6.1, with our DFT code for the band gap and the permittivities, and pydefect 0.10.1 for the correction", "known_error": "Seventeen donors' levels were 0.19 eV from measured ones on average, but the six deeper than 0.1 eV were 0.4 off and the worst 1.7."}, "notes": ["Charges from +1 to −1 were calculated, in a supercell of 54 atoms whose images lie 11.8 Å apart. There, at one mean-value k-point, away from Γ, VASP relaxed seven defect structures with PBEsol, and then, with r²SCAN, the best at each charge that the defect held. A relaxation stops, often at its first step in the second functional, once it is predicted to gain under 4 meV more in the first or 8 meV in the second, and that gain is counted. One that runs out of steps may have up to 50 meV left. The size correction (after Kumagai and Oba) uses a static permittivity of 59.", "Only the nearest neighbours are listed, so longer bonds may be left out.", "The remaining notes are on the crystal's structure and ground state.", "The gap in r²SCAN is typically 20 to 30% too narrow, by our tests."], "caution": "Some of these results are doubtful; see the notes after them.", "structure": {"cell": {"a": 5.544}, "sites": [["Ba", "4a", 0, 0, 0], ["O", "4b", 0.5, 0.5, 0.5]], "relaxed_in": "r²SCAN", "starting_structure": "a measured one from the Crystallography Open Database"}, "values": {"host_band_gap_eV": 4.58, "stable_charges": [1, 0], "transition_levels": [{"charges": "+1/0", "above_valence_band_eV": 4.58, "below_conduction_band_eV": 0.0, "kind": "shallow donor"}]}, "ground_state": {"method": "r²SCAN", "program": "our DFT code", "energy_above_hull_meV_per_atom": 0, "magnetic_order": "none"}, "notes_on_the_results": {"notes": ["VASP then ran DD-RSH-CAM on two of the defect's structures and on the perfect cell, with the atoms held. Those are the states that were stable in r²SCAN or might become so, and the hybrid hasn't tested any other charge. The valence-band top is the perfect cell's highest level, moved by r²SCAN's step from its k-point to the true top, and the gap of 4.6 eV is DD-RSH-CAM's by our DFT code. DD-RSH-CAM's share of exact exchange falls from 100% at short range to 26% at long range, which is the inverse of the crystal's electronic permittivity, and is half way between at 0.4 Å.", "As the Fermi level rises through the gap, the defect's charge goes from +1 to 0. (+1/0) is shallow: no deeper state of its electron was found, and a hydrogen-like model with a calculated band mass of 0.47 free-electron masses binds it by under 0.01 eV. No negative state was found to be stable in the gap.", "Counting from the valence-band top, the study from r²SCAN's energies, in HSE06's gap of 3.3 eV, has (+1/0) shallow, under 0.01 eV from the conduction-band bottom by a hydrogen-like model.", "At a charge of +1, it has 6 Ba at 2.85 Å, where O had 6 Ba at 2.77 Å.", "In DD-RSH-CAM some of the charge is in a band at a charge of 0, so that state is left out.", "At a charge of −1 the extra electrons spread widely from each of the search's usual starting structures that settled in PBEsol, whose conduction band lies too low. So three distorted starting structures were relaxed again at a k-point where that band lies 0.32 eV higher. None gave a settled structure with those electrons localised in the gap. A DX centre isn't ruled out.", "These further numbers aren't settled. A state at a charge of 0 isn't counted, since some of the charge is in a band. If it is counted, then by DD-RSH-CAM's own states, at +1 and 0, (+1/0) lies 0.15 eV below the conduction-band bottom. The energy of so spread an electron depends on the cell. At its one k-point, the perfect crystal's lowest empty level lies 0.38 eV above the conduction-band bottom, and the electron gains up to 0.44 eV by exchange with itself.", "A shallow level's depth isn't the hybrid's own, since the model takes its mass and permittivity from the study in r²SCAN. In our tests on nine oxides of Zn, Cd or main-group metals, DD-RSH-CAM's gap was always wider than the measured one, by 0.7 eV on average. So this gap may be too wide, and levels may lie nearer one edge or both than is given."]}, "run_times": {"this_property": ["Our DFT code, r²SCAN DFPT permittivity and Born charges with their ground state (2 atoms, 7×7×7 k-mesh, further k-points of its own for the field's response): 6 s on 4 vCPUs (AMD EPYC).", "Our DFT code, RPA@r²SCAN dielectric matrix at one q-point with its ground state (2 atoms, 2×2×2 k-mesh, 382 empty bands, 150 eV screening cutoff): 2 s on 4 vCPUs (AMD EPYC).", "Our DFT code, DD-RSH-CAM single point (2 atoms, 6×6×6 k-mesh): 7 s on 16 vCPUs (AMD EPYC).", "Our DFT code, r²SCAN single point (2 atoms, 6×6×6 k-mesh): 3 s on 4 vCPUs (Intel Xeon).", "Our DFT code, HSE06 single point (2 atoms, 6×6×6 k-mesh): 3 s on 16 vCPUs (AMD EPYC).", "Our DFT code, r²SCAN single point with band energies (2 atoms, 432 k-points, bands at 4 k-points): 3 s on 4 vCPUs (Intel Xeon).", "Our DFT code, r²SCAN DFPT Γ-point phonons, permittivity and Born charges with their ground state (2 atoms, 7×7×7 k-mesh, further k-points of its own for the field's response): 7 s on 4 vCPUs (Intel Xeon).", "pydefect, finite-size charge corrections, 7 runs: 1 to 3 s each on 4 vCPUs (AMD EPYC), summing to 11 s.", "Its runs, timed or not, include those on the perfect crystal, and the semilocal search for the defect's structures."]}}